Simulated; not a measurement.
{"formula": "Cs3HF2", "space_group": "P-3m1", "property": "effective masses", "method": {"name": "r²SCAN+rVV10 without spin–orbit coupling or phonons, as the bare bands' conductivity masses, averaged over each edge's carriers at 300 K", "program": "The DFT code and BoltzTraP2 26.3.1", "known_error": "We have no test on bands as narrow as its holes', whose masses depend strongly on the functional, and whose real carriers often hop as small polarons, while in our tests the electrons' masses of 12 semiconductors were 8% off HSE06's."}, "notes": ["A carrier's mass is the harmonic mean over directions.", "The distance to the next band is the least at one k-point, among the states within 0.1 eV of the edge.", "Values are capped at 50 mₑ. A heavier mass is only rough, and the interpolation's noise can make it far too light.", "The remaining notes are on the crystal's structure and ground state.", "The gap in r²SCAN+rVV10 is typically 20 to 30% too narrow, by our tests."], "structure": {"cell": {"a": 4.266, "c": 10.524}, "sites": [["Cs", "1a", 0, 0, 0], ["Cs", "2d", "1/3", "2/3", 0.3207], ["H", "1b", 0, 0, 0.5], ["F", "2d", "1/3", "2/3", 0.8397]], "relaxed_in": "r²SCAN+rVV10", "starting_structure": "a calculated one from the Open Quantum Materials Database"}, "values": {"electron_mass_mₑ": 0.55, "electron_masses_by_direction_mₑ": {"in the ab plane": 0.48, "along c": 0.8}, "electron_density_of_states_mass_mₑ": 0.57, "effective_density_of_conduction_states_at_300_K_per_cm3": 1.1e+19, "conduction_bottom_at": "A", "distance_to_the_next_conduction_band_eV": 0.77, "hole_mass_mₑ": 16, "hole_masses_by_direction_mₑ": {"in the ab plane": 11, "along c": "over 50"}, "hole_density_of_states_mass_mₑ": 16, "effective_density_of_valence_states_at_300_K_per_cm3": 1.6e+21, "valence_top_at": "H", "distance_to_the_next_valence_band_eV": 2.63}, "ground_state": {"method": "r²SCAN+rVV10", "program": "dft", "energy_above_hull_meV_per_atom": 5, "magnetic_order": "none"}, "notes_on_the_results": {"notes": ["Holes, whose edge lies at H: 10.7 mₑ in the ab plane and over 1200 along c, with a harmonic mean of 15.9. Their density-of-states mass, with all bands and valleys, is 16.2 mₑ. At the edge's own wavevector, the next band lies 2.79 eV lower. Among the states within 0.1 eV of the edge, that vertical distance falls to about 2.63 eV."]}, "run_times": {"this_property": ["r²SCAN+rVV10 single point with band energies, 2 runs (6 atoms, 81 k-points): 5 s (bands at 50 k-points) and 13 s (bands at 89 k-points) on 4 vCPUs (Intel Xeon).", "r²SCAN+rVV10 single point with band energies, 3 runs (6 atoms, 81 k-points): from 7 s (bands at 160 k-points) to 10 s (bands at 320 k-points) on 16 vCPUs (Intel Xeon), summing to 26 s.", "BoltzTraP2, band interpolation and Boltzmann transport (6 atoms, 3 bands, 259 irreducible k-points): 4 s on 4 vCPUs (Intel Xeon).", "Together these used 8.4 vCPU-minutes."]}}